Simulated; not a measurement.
{"material": "amorphous SiO₂/largely crystalline HfO₂ with an oxide layer of 75% La and 25% Li", "family": "dipole layers between amorphous silica and largely crystalline hafnia", "design": {"dopant": "La", "codopant": "Li", "share": 25}, "added_cations_1e14_per_cm2": {"La": 5.44, "Li": 1.81}, "method": "Learned potentials made this structure. NEP89 quenched the two films, and PET-MAD relaxed them, and then, with every mass set to 25 u, melted the middle of the stack at 5000 K, held it at 3200 K for 4.5 ps, cooled it to 1400 K in 9 ps and then to 100 K, and relaxed it. r²SCAN at 500 eV (PAW, Γ point, dipole correction) then relaxed it for up to 12 steps, towards 0.12 eV/Å. Atoms tagged 0 stayed where the potentials put them, and those tagged 2 moved as one body. The undoped stacks' and crystalline oxides' values were calculated beforehand in the DFT code, with the same PAW files. A threshold shift is the vacuum step of a blank, which is the same stack with a layer of HfO₂, less this stack's.", "check_against_measurements": "This method missed its check: for six elements, differences between mean shifts were 0.32 V off, where 0.25 was allowed and predicting no change gives 0.44. That supports a large change's direction, and not its size. The other quantities are unchecked. No measured shift was compared for Li.", "limits": "There is no silicon channel, gate metal or fixed charge, and the layer was put at the interface by hand. The potentials have no explicit long-range electrostatics. PET-MAD's energies favour large dipoles more than r²SCAN's do, so it probably exaggerates differences between layers. The slab's free faces can set its gap. The melt's height is fixed by an assumed volume for each oxide, which the added thickness mostly repeats.", "note": "This is one small glass. Its step scatters from glass to glass by 0.6 to 1.2 V, depending on the layer, so only the mean of many is a prediction. A state's shares are as the DFT code divides it among the atoms, and another division would give other shares.", "zero_of_the_shifts": "The blank only adds HfO₂ to HfO₂, which should shift nothing, yet its vacuum step lies 0.26 ± 0.05 V from that of the stack with no layer, for an unknown cause. So the zero of these shifts is unsure by about that much, and those from the blank were mostly more negative than the measured ones.", "threshold_shift_of_all_cells_V": {"mean": -0.738, "standard_error": 0.068, "cells": 127, "mean_from_the_stack_with_no_layer": -0.471}, "r2SCAN": {"vacuum_step_hafnia_less_silica_eV": -0.577, "slab_gap_eV": 4.035, "highest_filled_state_shares": {"O": 0.95, "Si": 0.0, "Hf": 0.05, "La": 0.0, "Li": 0.0}, "lowest_empty_state_shares": {"O": 0.44, "Si": 0.05, "Hf": 0.03, "La": 0.47, "Li": 0.0}, "threshold_shift_V": -1.347, "largest_force_left_eV_per_angstrom": 0.057, "dopants": {"La": {"effective_coordination_number": 5.14, "oxygen_bond_angstrom": 2.388, "share_of_its_oxygens_on_Si": 0.48, "share_of_its_oxygens_on_Hf": 0.52}, "Li": {"effective_coordination_number": 3.89, "oxygen_bond_angstrom": 1.972, "share_of_its_oxygens_on_Si": 0.5, "share_of_its_oxygens_on_Hf": 0.62}}, "Si_O_Si_bridges": 43, "oxygens_on_one_Si": 10, "O_O_bonds": 0}, "structure_from_the_learned_potentials": {"cell_angstrom": [10.5, 10.5, 29.0], "elements": "O O O O O Si O Si O O O O Si O Si O Si O Si O O O O Si O Si Si Si O Si O O O Si O Si Si O Si Si O O Si O O Si O Si O O O O O O O Si Si O O O O Si O O O O O O Si O O Si O O O O Hf O Hf Hf Hf Hf O O O O O O O Hf O O O O O O Hf O Hf Hf O O O O O O Hf O O O O Hf O Hf O O O Hf O Hf O O O O Hf O O O O O Hf Hf Hf O O Hf Hf O O Hf O Hf Hf Hf La O O O La O La O O La O Li O O La O La Li", "tags": "111010001010100110011111111010010001111111010010001100111010000001000010112111222221212221211121221211112122112121212222221122122212111112112112111111111111111111", "positions_angstrom": [[4.937, 1.994, 10.21], [2.7, 7.475, 9.688], [5.717, 5.291, 11.586], [7.817, 4.798, 8.008], [0.13, 5.205, 12.799], [1.522, 1.25, 6.257], [5.402, 3.393, 7.751], [4.64, 0.647, 6.388], [2.997, 0.999, 11.897], [2.52, 8.545, 5.437], [3.948, 4.703, 9.764], [1.077, 5.396, 6.738], [5.466, 0.538, 9.548], [9.558, 6.74, 7.969], [8.636, 4.002, 6.852], [9.44, 0.809, 8.831], [2.37, 7.409, 11.246], [3.071, 0.876, 6.143], [10.462, 2.067, 8.61], [1.777, 9.974, 16.791], [0.757, 7.524, 11.407], [7.401, 6.576, 9.816], [3.845, 3.537, 12.096], [9.448, 5.026, 11.744], [8.891, 1.037, 11.385], [10.192, 8.825, 11.675], [3.191, 0.188, 16.337], [1.106, 8.886, 6.154], [8.124, 5.878, 12.222], [4.436, 5.568, 5.756], [0.708, 10.421, 5.694], [0.259, 2.579, 10.127], [4.964, 9.688, 5.754], [10.241, 6.297, 6.55], [1.336, 2.779, 5.651], [2.329, 10.179, 11.259], [4.148, 4.94, 11.32], [7.082, 0.339, 9.58], [4.292, 1.988, 11.697], [8.604, 0.159, 10.033], [3.14, 6.114, 11.892], [9.609, 5.283, 10.132], [2.011, 4.146, 6.284], [9.135, 9.158, 10.455], [1.316, 8.785, 7.781], [4.153, 4.334, 8.236], [0.483, 2.187, 12.773], [5.995, 3.208, 6.226], [0.04, 7.7, 5.772], [4.352, 5.691, 7.376], [9.493, 8.344, 13.011], [5.905, 7.126, 16.099], [7.597, 3.036, 6.121], [9.241, 5.176, 5.882], [2.497, 10.08, 9.646], [9.98, 2.231, 11.558], [6.864, 6.505, 11.359], [9.753, 3.099, 7.592], [0.757, 10.094, 11.649], [5.626, 4.54, 5.362], [3.855, 8.33, 7.676], [4.02, 8.399, 6.046], [4.667, 7.1, 5.31], [5.421, 1.825, 5.622], [1.115, 1.322, 7.802], [4.942, 9.956, 10.598], [2.792, 3.655, 7.637], [5.012, 0.698, 7.972], [2.661, 8.774, 8.698], [3.067, 4.83, 5.242], [2.275, 7.244, 17.056], [8.626, 5.834, 8.937], [7.617, 8.042, 18.676], [7.555, 5.451, 17.939], [2.313, 2.033, 23.757], [7.9, 4.814, 14.762], [3.947, 9.833, 19.55], [3.875, 9.735, 15.181], [7.562, 8.43, 23.33], [2.311, 5.844, 22.235], [0.562, 8.432, 23.333], [0.562, 3.18, 23.332], [7.563, 6.957, 21.942], [9.28, 0.086, 20.075], [0.562, 9.682, 21.748], [2.951, 8.783, 11.97], [0.563, 1.709, 21.942], [5.813, 7.286, 23.756], [0.563, 4.432, 21.75], [5.888, 6.782, 18.049], [9.31, 9.724, 23.703], [6.355, 7.721, 12.243], [2.697, 5.682, 20.1], [8.93, 5.822, 20.143], [9.311, 2.033, 23.756], [9.046, 3.313, 18.854], [4.063, 8.43, 23.333], [7.561, 1.708, 21.942], [7.902, 0.081, 15.778], [5.811, 5.844, 22.234], [5.799, 0.237, 20.04], [4.096, 0.335, 17.737], [4.78, 8.192, 18.819], [9.573, 6.92, 16.322], [2.312, 7.284, 23.758], [0.057, 8.295, 18.488], [5.811, 0.595, 22.232], [9.312, 7.284, 23.758], [0.516, 1.351, 18.459], [2.395, 0.604, 20.157], [4.06, 4.43, 21.751], [0.715, 10.185, 19.47], [7.562, 9.681, 21.746], [1.798, 6.931, 18.891], [4.06, 9.68, 21.749], [5.82, 5.657, 20.043], [2.31, 9.725, 23.706], [2.311, 0.595, 22.233], [0.562, 6.958, 21.943], [9.312, 0.596, 22.231], [5.812, 2.034, 23.757], [5.811, 4.476, 23.708], [8.076, 1.816, 14.877], [0.413, 5.509, 18.465], [7.562, 3.18, 23.333], [4.062, 1.708, 21.943], [2.243, 8.695, 19.685], [4.062, 6.957, 21.946], [7.56, 4.431, 21.749], [2.309, 4.475, 23.709], [7.547, 4.314, 19.723], [9.312, 5.845, 22.233], [7.543, 9.866, 19.474], [2.777, 3.4, 18.356], [1.497, 7.692, 14.606], [0.602, 8.413, 16.186], [4.192, 4.338, 19.577], [9.311, 4.474, 23.706], [9.523, 9.573, 15.753], [3.923, 3.477, 16.497], [5.812, 9.726, 23.705], [0.578, 3.28, 18.317], [9.22, 6.691, 18.331], [4.062, 3.18, 23.334], [5.208, 9.676, 13.009], [6.866, 9.442, 14.608], [5.388, 1.539, 12.788], [3.083, 4.646, 15.178], [6.848, 3.31, 13.516], [7.375, 0.395, 17.718], [1.102, 3.581, 14.382], [5.874, 3.174, 19.157], [4.492, 5.268, 17.733], [3.61, 7.069, 15.322], [5.726, 3.155, 15.826], [0.411, 7.003, 13.314], [2.976, 1.776, 15.829], [0.071, 3.416, 16.44], [7.948, 7.237, 14.584], [8.902, 3.475, 11.852], [8.067, 3.484, 16.595], [5.727, 1.38, 18.404]]}, "structure_after_r2SCAN": {"cell_angstrom": [10.5, 10.5, 29.0], "elements": "O O O O O Si O Si O O O O Si O Si O Si O Si O O O O Si O Si Si Si O Si O O O Si O Si Si O Si Si O O Si O O Si O Si O O O O O O O Si Si O O O O Si O O O O O O Si O O Si O O O O Hf O Hf Hf Hf Hf O O O O O O O Hf O O O O O O Hf O Hf Hf O O O O O O Hf O O O O Hf O Hf O O O Hf O Hf O O O O Hf O O O O O Hf Hf Hf O O Hf Hf O O Hf O Hf Hf Hf La O O O La O La O O La O Li O O La O La Li", "tags": "111010001010100110011111111010010001111111010010001100111010000001000010112111222221212221211121221211112122112121212222221122122212111112112112111111111111111111", "positions_angstrom": [[5.003, 2.06, 10.158], [2.75, 7.481, 9.68], [5.748, 5.303, 11.537], [7.817, 4.798, 8.008], [0.218, 5.187, 12.706], [1.522, 1.25, 6.257], [5.402, 3.393, 7.751], [4.64, 0.647, 6.388], [3.02, 1.082, 11.824], [2.52, 8.545, 5.437], [3.93, 4.739, 9.748], [1.077, 5.396, 6.738], [5.5, 0.576, 9.532], [9.558, 6.74, 7.969], [8.636, 4.002, 6.852], [9.439, 0.811, 8.787], [2.43, 7.457, 11.243], [3.071, 0.876, 6.143], [10.462, 2.067, 8.61], [2.103, 10.275, 16.831], [0.816, 7.539, 11.339], [7.411, 6.606, 9.784], [3.846, 3.571, 12.048], [9.51, 5.013, 11.69], [8.868, 1.015, 11.336], [10.282, 8.85, 11.591], [3.44, 0.48, 16.158], [1.106, 8.886, 6.154], [8.181, 5.882, 12.141], [4.436, 5.568, 5.756], [0.708, 10.421, 5.694], [0.265, 2.56, 10.12], [4.964, 9.688, 5.754], [10.241, 6.297, 6.55], [1.336, 2.779, 5.651], [2.421, 10.217, 11.213], [4.169, 4.975, 11.295], [7.101, 0.29, 9.504], [4.336, 2.032, 11.636], [8.62, 0.134, 9.98], [3.204, 6.161, 11.895], [9.642, 5.275, 10.082], [2.011, 4.146, 6.284], [9.191, 9.148, 10.389], [1.316, 8.785, 7.781], [4.153, 4.334, 8.236], [0.464, 2.097, 12.738], [5.995, 3.208, 6.226], [0.04, 7.7, 5.772], [4.352, 5.691, 7.376], [9.601, 8.394, 12.94], [6.051, 7.434, 15.746], [7.597, 3.036, 6.121], [9.241, 5.176, 5.882], [2.578, 10.11, 9.596], [9.964, 2.199, 11.534], [6.898, 6.516, 11.327], [9.753, 3.099, 7.592], [0.833, 10.116, 11.543], [5.626, 4.54, 5.362], [3.855, 8.33, 7.676], [4.02, 8.399, 6.046], [4.667, 7.1, 5.31], [5.421, 1.825, 5.622], [1.115, 1.322, 7.802], [4.969, 10.06, 10.638], [2.792, 3.655, 7.637], [5.012, 0.698, 7.972], [2.661, 8.774, 8.698], [3.067, 4.83, 5.242], [2.614, 7.572, 16.718], [8.626, 5.834, 8.937], [7.935, 8.413, 18.264], [7.913, 5.805, 17.55], [2.725, 2.39, 23.381], [7.896, 4.978, 14.652], [4.339, 10.167, 19.221], [3.99, 10.009, 14.966], [7.975, 8.788, 22.954], [2.723, 6.201, 21.859], [0.974, 8.789, 22.957], [0.975, 3.537, 22.956], [7.975, 7.314, 21.566], [9.707, 0.416, 19.675], [0.974, 10.039, 21.372], [3.037, 8.831, 11.921], [0.975, 2.066, 21.566], [6.225, 7.642, 23.38], [0.975, 4.789, 21.374], [6.193, 7.109, 17.7], [9.722, 10.082, 23.328], [6.383, 7.711, 12.238], [3.083, 6.028, 19.725], [9.303, 6.21, 19.776], [9.723, 2.39, 23.38], [9.403, 3.672, 18.598], [4.475, 8.787, 22.957], [7.973, 2.065, 21.566], [8.391, 0.348, 15.432], [6.224, 6.201, 21.858], [6.215, 0.57, 19.656], [4.496, 0.721, 17.41], [5.071, 8.492, 18.455], [9.868, 7.401, 15.957], [2.724, 7.641, 23.382], [0.409, 8.622, 18.144], [6.223, 0.952, 21.856], [9.724, 7.64, 23.382], [0.89, 1.795, 18.13], [2.808, 0.956, 19.766], [4.472, 4.787, 21.375], [1.145, 10.559, 18.99], [7.974, 10.038, 21.37], [2.159, 7.31, 18.566], [4.472, 10.037, 21.373], [6.183, 6.025, 19.664], [2.722, 10.082, 23.33], [2.723, 0.952, 21.857], [0.974, 7.315, 21.567], [9.724, 0.953, 21.855], [6.224, 2.392, 23.381], [6.223, 4.833, 23.332], [8.389, 2.089, 14.578], [0.76, 5.891, 18.093], [7.974, 3.537, 22.957], [4.474, 2.065, 21.567], [2.628, 9.035, 19.387], [4.474, 7.314, 21.57], [7.972, 4.788, 21.373], [2.721, 4.832, 23.333], [7.902, 4.708, 19.378], [9.724, 6.202, 21.858], [7.965, 10.231, 19.099], [3.116, 3.716, 18.096], [1.759, 7.892, 14.281], [0.946, 8.74, 15.851], [4.56, 4.662, 19.248], [9.724, 4.831, 23.33], [10.181, 10.19, 15.386], [4.21, 3.658, 16.288], [6.225, 10.083, 23.33], [0.9, 3.706, 18.05], [9.561, 7.059, 17.976], [4.474, 3.537, 22.958], [5.392, 9.802, 13.03], [7.256, 9.684, 14.386], [5.439, 1.636, 12.732], [3.418, 4.739, 14.873], [6.898, 3.445, 13.398], [7.85, 0.783, 17.339], [1.416, 3.469, 14.183], [6.27, 3.52, 18.805], [4.839, 5.529, 17.363], [3.816, 7.078, 14.955], [5.978, 3.164, 15.675], [0.494, 7.003, 13.28], [3.12, 2.025, 15.59], [0.342, 3.773, 16.174], [8.05, 7.312, 14.393], [8.927, 3.477, 11.787], [8.328, 3.621, 16.408], [6.118, 1.702, 17.997]]}, "run_times": ["melt and quench of 2 cells with the learned potential PET-MAD, 64 runs (162 atoms): 2,010 to 5,324 s each on 4 vCPUs (AMD EPYC, Intel Xeon).", "r²SCAN relaxation, 127 runs (162 atoms): 122 to 1,111 s each on 16 vCPUs (AMD EPYC, Intel Xeon).", "HSE06 single point, 4 runs (162 atoms): 418 to 564 s each on 16 vCPUs (AMD EPYC)."]}